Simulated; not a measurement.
{"formula": "Cs2Te2", "space_group": "Pbam", "property": "relaxed structure and formation energy", "method": {"name": "r²SCAN+rVV10", "program": "our DFT code", "known_error": "On compounds with a large volume per atom in our tests, it missed measured formation enthalpies by 0.06 eV per atom and volumes by 1.7% on average. Its competing phases and elements may have used one too. Put on one zero, their energies agreed within 0.13 meV per atom in nine of ten, but about one magnetic run in fifty ended in another state."}, "notes": ["A learned potential took the relaxation's first steps, and DFT finished it. No distortion of lower symmetry was looked for, except any that an order of spins or orbitals brings, so the crystal may be unstable against one.", "The values with spin–orbit coupling rest on a further run, with no atom moved. All the others leave it out.", "The hull is built from a list of measured and predicted phases of these elements, in the same method. Most of those were relaxed by a learned potential and then loosely by DFT, which in a few left the potential's cell as it was.", "The formation energy is relative to bcc Cs and trigonal Te.", "The gap in r²SCAN+rVV10 is typically 20 to 30% too narrow, by our tests."], "structure": {"cell": {"a": 6.075, "b": 11.538, "c": 4.993}, "sites": [["Cs", "4g", 0.1645, 0.1379, 0], ["Te", "4h", 0.1374, 0.4024, 0.5]], "relaxed_in": "r²SCAN+rVV10", "before_relaxation": {"source": "a calculated one from the Materials Project", "space_group": "Pbam", "cell": {"a": 6.199, "b": 11.682, "c": 5.084}, "sites": [["Cs", "4g", 0.1686, 0.1372, 0], ["Te", "4h", 0.1359, 0.4036, 0.5]]}}, "values": {"formation_energy_eV_per_atom": -1.103, "energy_above_hull_meV_per_atom": 0, "cohesive_energy_eV_per_atom": 2.74, "band_gap_eV": 1.31, "gap_is_direct": false, "least_direct_gap_eV": 1.4, "density_g_per_cm3": 4.94, "volume_Å3_per_atom": 43.75, "magnetic_order": "none", "formation_energy_with_spin_orbit_eV_per_atom": -1.1, "band_gap_with_spin_orbit_eV": 1.25, "least_direct_gap_with_spin_orbit_eV": 1.31, "dimensions_of_bonding": 3, "is_polar": false, "nearest_neighbours_Å": {"Te–Te": 2.8, "Cs–Cs": 3.76}, "neighbours": {"Cs": "3 Cs (1 at 3.76 and 2 at 3.99 Å) and 8 Te at 3.83 to 4.09 Å [distorted CsTe₈ cube]", "Te": "1 Te at 2.80 Å and 8 Cs at 3.83 to 4.09 Å"}, "lowest_mixture_of_other_formulas": [{"formula": "Cs2Te3", "space_group": "Cmc2_1", "share_of_atoms": 0.556, "formation_energy_eV_per_atom": -0.924, "structure_is_from": "the Materials Project"}, {"formula": "Cs5Te3", "space_group": "I4/m", "share_of_atoms": 0.444, "formation_energy_eV_per_atom": -1.231, "structure_is_from": "the Materials Project"}], "energy_above_that_mixture_meV_per_atom": -43}, "notes_on_the_results": {"notes": ["Only estimates put some other structures of this formula higher, so one may still be lower. They rest on stored DFT results in our DFT code's r²SCAN and VASP's r²SCAN, shifted by a fit to the scale of our DFT code's r²SCAN+rVV10. Only the shift depends on structures that a learned potential relaxed. The nearest are in space groups P-62m and P6_3/mmc, and are estimated to lie about 40 and 45 meV per atom higher.", "The relaxed crystal is itself among the listed phases, one from the Materials Project, and the Materials Project or the COD lists a sample in its space group.", "No moments survive from a start with parallel spins.", "The band gap is indirect, from Γ to a point near k = (0.2, 0, 0). At their nearest, the two edges' k-points lie 0.21 Å⁻¹ apart. The least direct gap lies at a point near k = (0.15, 0, 0). Here k is in the reciprocal axes of the conventional cell."]}, "run_times": {"relaxation_and_ground_state": ["Our DFT code, r²SCAN+rVV10 single point, 2 runs (8 atoms): 6 s (16 k-points) and 10 s (24 k-points, spin-polarised) on 4 vCPUs.", "Our DFT code, r²SCAN+rVV10 relaxation, 2 runs (8 atoms): 17 s (120 k-points, 2 steps) and 19 s (24 k-points, 6 steps) on 4 vCPUs (Intel Xeon 6975P-C).", "Our DFT code, r²SCAN+rVV10 single point with band energies, 3 runs (8 atoms, 24 k-points): from 8 s (bands at 6 k-points) to 16 s (bands at 71 k-points) on 4 vCPUs (Intel Xeon), summing to 39 s.", "Our DFT code, r²SCAN+rVV10+SOC single point with band energies (8 atoms, 16 k-points, bands at 14 k-points): 25 s on 4 vCPUs (AMD EPYC).", "Together these used 7.7 vCPU-minutes."]}}